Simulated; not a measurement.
{"formula": "C8H5BF3IO4", "space_group": "P-1", "property": "relaxed structure and formation energy", "method": {"name": "r²SCAN+rVV10", "program": "dft", "known_error": "On molecular and organic crystals with hydrogen in our tests, none with a Hubbard U, it put 14 formation energies 0.1 eV per atom below their measured enthalpies, and made volumes 5% too small, on average. Its competing phases and elements may have used any of our builds. Put on one zero, their energies agreed within 0.13 meV per atom in nine of ten, but about one magnetic run in fifty ended in another state."}, "notes": ["The values with spin–orbit coupling rest on a further run, with no atom moved. All the others leave it out.", "The hull is built from a list of measured and predicted phases of these elements, in the same method. Most of those were relaxed by a learned potential and then loosely by DFT, which in a few left the potential's cell as it was.", "The formation energy leaves out zero-point energy, which matters with so much hydrogen.", "The cohesive energy is relative to free atoms, and not to free molecules.", "An organic compound can lie far above the hull and still keep, since its bonds change only over high barriers.", "The groups are judged by their atoms' distances, and leave out bonds to metals.", "A label such as C1 counts that element's sites, in the structure's order.", "Our list of phases has no other structure of this formula, so none was compared.", "In a crystal of molecules, the gap in r²SCAN+rVV10 was typically 35 to 45% narrower than by G₀W₀ in our tests."], "caution": "Some of these results are doubtful; see the notes after them.", "structure": {"cell": {"a": 5.37, "b": 7.142, "c": 13.536, "alpha": 89.67, "beta": 88.5, "gamma": 107.39}, "sites": [["C", "2i", 0.0363, 0.2093, 0.1951], ["C", "2i", 0.0426, 0.804, 0.7064], ["C", "2i", 0.1059, 0.3015, 0.3688], ["C", "2i", 0.1874, 0.7907, 0.0772], ["C", "2i", 0.2643, 0.829, 0.1866], ["C", "2i", 0.284, 0.336, 0.1714], ["C", "2i", 0.351, 0.4296, 0.3417], ["C", "2i", 0.4406, 0.4459, 0.2439], ["H", "2i", 0.0182, 0.3069, 0.619], ["H", "2i", 0.0854, 0.8758, 0.861], ["H", "2i", 0.3537, 0.3471, 0.0952], ["H", "2i", 0.367, 0.4569, 0.7761], ["H", "2i", 0.4738, 0.5126, 0.3985], ["B", "2i", 0.0134, 0.7403, 0.5245], ["O", "2i", 0.1111, 0.3487, 0.5561], ["O", "2i", 0.0984, 0.7716, 0.2527], ["O", "2i", 0.2524, 0.8798, 0.5169], ["O", "2i", 0.4942, 0.0748, 0.8064], ["I", "2i", 0.4019, 0.9929, 0.6493], ["F", "2i", 0.0638, 0.3112, 0.9302], ["F", "2i", 0.2282, 0.9618, 0.0282], ["F", "2i", 0.3311, 0.691, 0.0313]], "relaxed_in": "r²SCAN+rVV10", "before_relaxation": {"source": "a measured one from the Crystallography Open Database", "space_group": "P-1", "cell": {"a": 5.117, "b": 7.957, "c": 13.792, "alpha": 90.85, "beta": 90.09, "gamma": 105.52}, "sites": [["C", "2i", 0.0325, 0.1873, 0.2025], ["C", "2i", 0.0442, 0.8192, 0.7015], ["C", "2i", 0.0997, 0.2861, 0.371], ["C", "2i", 0.1876, 0.7548, 0.089], ["C", "2i", 0.2697, 0.8124, 0.1954], ["C", "2i", 0.2732, 0.306, 0.1799], ["C", "2i", 0.3421, 0.4057, 0.3437], ["C", "2i", 0.4267, 0.4153, 0.2489], ["H", "2i", 0.0442, 0.3059, 0.605], ["H", "2i", 0.07, 0.8844, 0.8444], ["H", "2i", 0.3355, 0.3134, 0.1164], ["H", "2i", 0.413, 0.5056, 0.7683], ["H", "2i", 0.4454, 0.4792, 0.3907], ["B", "2i", 0.0183, 0.7442, 0.5244], ["O", "2i", 0.1069, 0.3456, 0.5539], ["O", "2i", 0.1075, 0.7624, 0.2591], ["O", "2i", 0.2533, 0.8752, 0.5172], ["O", "2i", 0.4919, 0.0886, 0.7981], ["I", "2i", 0.3984, 0.9928, 0.6458], ["F", "2i", 0.0389, 0.3656, 0.9153], ["F", "2i", 0.1662, 0.8863, 0.0391], ["F", "2i", 0.363, 0.6893, 0.0469]]}}, "values": {"formation_energy_eV_per_atom": -0.705, "energy_above_hull_meV_per_atom": 388, "cohesive_energy_eV_per_atom": 5.03, "band_gap_eV": 3.5, "gap_is_direct": true, "least_direct_gap_eV": 3.5, "density_g_per_cm3": 2.41, "volume_Å3_per_atom": 11.26, "magnetic_order": "none", "formation_energy_with_spin_orbit_eV_per_atom": -0.705, "band_gap_with_spin_orbit_eV": 3.49, "least_direct_gap_with_spin_orbit_eV": 3.49, "covalent_groups_of_non_metals_per_formula_unit": {"C8H5BF3IO4": 1}, "dimensions_of_bonding": 0, "is_polar": false, "nearest_neighbours_Å": {"H–O": 0.97, "C–H": 1.08, "C–O": 1.22, "C–F": 1.33, "B–O": 1.35, "C–C": 1.38, "O–I": 2.05}, "neighbours": {"C1, C6, C7 and C8": "1 H at 1.08 to 1.09 Å and 2 C at 1.38 to 1.40 Å (C–C–C 117 to 121°)", "C2": "2 C at 1.38 and 1.39 Å (124° apart) and 1 I at 2.12 Å", "C3": "2 C at 1.39 and 1.40 Å (117° apart) and 1 B at 1.55 Å", "C4": "3 F (1 at 1.33 and 2 at 1.34 Å) and 1 C at 1.55 Å", "C5": "2 O at 1.22 and 1.28 Å (129° apart) and 1 C at 1.55 Å", "H1": "1 O at 0.97 Å, facing 1 O at 1.86 Å (O–H···O 169°)", "H2, H3, H4 and H5": "1 C at 1.08 to 1.09 Å", "B": "2 O at 1.35 and 1.37 Å (122° apart) and 1 C at 1.55 Å", "O1": "1 H at 0.97 Å and 1 B at 1.35 Å", "O2": "1 C at 1.22 Å", "O3": "1 B at 1.37 Å and 1 I at 2.05 Å (B–O–I 115°)", "O4": "1 C at 1.28 Å and 1 I at 2.24 Å (C–O–I 110°)", "I": "2 O at 2.05 and 2.24 Å and 1 C at 2.12 Å", "F1, F2 and F3": "1 C at 1.33 to 1.34 Å"}, "lowest_mixture_of_other_formulas": [{"formula": "H2BOF3·H2O", "space_group": "P2_1/c", "share_of_atoms": 0.455, "formation_energy_eV_per_atom": -1.934, "structure_is_from": "the Materials Project"}, {"formula": "C", "share_of_atoms": 0.33}, {"formula": "CO2", "space_group": "Pa-3", "share_of_atoms": 0.102, "formation_energy_eV_per_atom": -1.384, "structure_is_from": "the Materials Project"}, {"formula": "H2O", "space_group": "R-3", "share_of_atoms": 0.068, "formation_energy_eV_per_atom": -1.067, "structure_is_from": "the Materials Project"}, {"formula": "I2", "share_of_atoms": 0.045}], "energy_above_that_mixture_meV_per_atom": 388}, "measured": ["Measured at 298 K: a = 5.117 Å, b = 7.957 Å, c = 13.792 Å, α = 90.85°, β = 90.09° and γ = 105.52° (Inorganic Chemistry, 2011; COD 4326787). The relaxed volume is 8.5% smaller. In the measured cell, the relaxed fractional coordinates put the farthest atom 0.62 Å from its measured place. One C atom's 3 nearest F in the measured crystal lie at a mean of 1.29 Å, and in the relaxed one the same atoms lie at a mean of 1.34 Å. Either the calculation or the measurement may be at fault, since published coordinates are often much less sure than the cell.", "Measured: volume 12.29 Å³/atom (298 K, diffraction)."], "notes_on_the_results": {"notes": ["DFT reaches this structure both by itself and after a learned potential has taken the relaxation's first steps. No distortion of lower symmetry was looked for, except any that an order of spins or orbitals brings, so the crystal may be unstable against one.", "The crystal's relaxation moved far from the starting structure.", "Its volume ends 8% smaller and its cell's b ends 10% shorter than in the measured structure from which it began. The calculation leaves out thermal and zero-point expansion.", "The strongest bonds, judged by their lengths, form separate C₈H₅BO₄IF₃ groups, and the shortest contact between those is H–O at 1.86 Å. Between atoms other than H it is O–O at 2.72 Å.", "The formation energy is relative to graphite, H₂ molecules, α-rhombohedral B, O₂ molecules, solid I₂ and F₂ molecules.", "No moments survive from a start with parallel spins.", "The band gap is direct, at the zone-boundary point k = (0, 0, 0.5). The conduction bands are as low at the zone-boundary point k = (0, 0.5, 0.5), to within 0.01 eV. Here k is in the reciprocal axes of the conventional cell."]}, "run_times": {"relaxation_and_ground_state": ["The learned potential PET-MAD, first guess at the structure, which DFT may not use (44 atoms): 52 s on 4 vCPUs (AMD EPYC).", "r²SCAN+rVV10 single point, 3 runs (44 atoms): from 6 s (16 k-points) to 17 s (24 k-points, spin-polarised) on 16 vCPUs (AMD EPYC), summing to 37 s.", "r²SCAN+rVV10 relaxation, 5 runs (44 atoms): from 8 s (24 k-points, 2 steps) to 41 s (24 k-points, 14 steps) on 16 vCPUs (AMD EPYC), summing to 2.1 min.", "r²SCAN+rVV10 single point with band energies, 2 runs (44 atoms, 24 k-points): 15 s (bands at 39 k-points) and 22 s (bands at 86 k-points) on 16 vCPUs (AMD EPYC).", "r²SCAN+rVV10+SOC single point with band energies (44 atoms, 16 k-points, bands at 13 k-points): 23 s on 16 vCPUs (AMD EPYC).", "Together these used 63 vCPU-minutes."]}}